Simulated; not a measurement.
{"formula": "BaMgSn3", "space_group": "I-4m2", "property": "band gap", "method": {"name": "HSE06, without phonons or spin–orbit coupling", "program": "dft", "known_error": "In our tests HSE06 closed several narrow gaps, of up to 0.3 eV, and an optical one of 0.75 eV. A zero can also be false where the real crystal has a lower symmetry."}, "notes": ["The remaining notes are on the crystal's structure and ground state.", "r²SCAN puts grey tin, the reference for Sn, about 0.1 eV per atom too far below white tin, the metal (against the real difference in Mehl et al., arXiv:2010.07168). So a metal's formation energy can be about 0.1 eV too high for each Sn atom, as our fit to measured intermetallics also finds, with a wide scatter. That changes its energy above the hull only where elemental Sn is a competing phase."], "values": {"band_gap_eV": 0.0, "band_gap_with_spin_orbit_eV": null}, "structure": {"cell": {"a": 4.909, "c": 13.046}, "sites": [["Ba", "2a", 0, 0, 0], ["Mg", "2c", 0, 0.5, 0.25], ["Sn", "2d", 0, 0.5, 0.75], ["Sn", "4e", 0, 0, 0.3827]], "relaxed_in": "r²SCAN", "starting_structure": "a calculated one from the Alexandria database"}, "ground_state": {"method": "r²SCAN", "program": "dft", "energy_above_hull_meV_per_atom": 62, "band_gap_eV": 0.0, "band_gap_with_spin_orbit_eV": 0.0, "magnetic_order": "none"}, "notes_on_the_results": {"notes": ["HSE06 with spin–orbit coupling wasn't run, since so plain a metal would have no gap with it either.", "The remaining notes are on the crystal's structure and ground state.", "The crystal's relaxation began in space group C2 with 5 atoms in the primitive cell, and ended within 0.03 Å of the higher symmetry of space group I-4m2."]}, "run_times": {"this_property": ["HSE06 single point with band energies (5 atoms, 96 k-points, bands at 9 k-points): 26 s on 16 vCPUs (AMD EPYC)."]}}